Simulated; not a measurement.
{"kind": "the pinning of a ferroelectric domain wall by a point defect", "material": "Hf₀.₅Zr₀.₅O₂ (ordered, in planes that alternate along c)", "phase": "the polar orthorhombic phase (Pca2₁), with its long axis a, its polar and spacer layers of oxygen stacked along b, and its polar axis c. Its non-polar parent is taken as the cubic fluorite", "condition": "a bulk crystal strained across its polar axis, by +1% in both directions, with c relaxed, as in a film", "wall": "180° wall on (010), with the tetragonal pattern kept and the polar layers in register", "domains": "B is A under the operation (−a,b,−c) about a cation's site of the cubic fluorite. The tetragonal pattern is the oxygen columns' alternating shift along a.", "route": "As the wall moves, each oxygen stays within its own tetrahedron of cations.", "defect": "La in place of Hf, with a charge of −1", "site": "at (0, 0, 0) of the non-polar parent's cell", "method": "Plane-wave PAW DFT at 0 K, with no applied field and no zero-point energy, in our DFT code, whose builds are named with the runs below. The main method is r²SCAN+rVV10, on whose forces the structures were relaxed. The periodic cell has 216 sites and two walls, and is 46 Å long. Its vectors are held at the clean cell's, midway through a step. The defect repeats every 7.3 Å along the wall, one to 53 Å², and every energy is for that area. A uniform background balances its charge, with no correction. Its images make a charged sheet, whose field can attract a wall that is more polarisable than a domain. One wall was put at 4 places, 5.1 Å apart. At each, the defect began on its own site, wherever the switching had carried that, and its diffusion wasn't searched. Deep in a domain the defect lies 14.1 Å or more from either wall. Each time DFT relaxed it, the learned potential PET-MAD then relaxed 11 shaken copies, and DFT tried the lowest other forms that it found, and those from the wall's other places, if any. PET-MAD also relaxed up to 14 starts each time with one nearby oxygen moved by about 1 Å. DFT tried up to three low forms from those, and any like forms from the other places, short of a hop, which lowered none of the structures. A wall's stated distance leaves out any slide or lean of under a fifth of a step. At its lowest place, the host's moves and any empty site count from a clean cell whose wall lies only about there, which can shift them by 0.1 Å or more. A climbing elastic band joins each place to the next. It began on the clean wall's path, and on another too where PET-MAD found a lower one from other orders of the moving rows. The values in r²SCAN, PBEsol, LDA and HSE06 are single points on the main method's structures, stretched to each one's own lattice, which tend to agree better than separate relaxations would. At this wall the LDA can favour the form halfway through a step, where it usually has no point. So its barriers, which count from a band's ends, can lie far under its highest climbs, as they did by 21 to 69% in three alloys that are rich in Zr. Our DFT code's energies are on a shifted 2×2×1 k-mesh, at a cutoff of 540 eV (510 in HSE06). Its search for lower electronic states was on for each of those points, which were closed shells, without spin.", "numerical_checks": "For 55 cases in AlN, GaN and ZnO, a cell of 1.5 or 2 times the area, with longer columns, changed 54 bindings by 0.012 eV on average (7% of their mean size, and 0.15 eV at most, though some under 0.04 eV rose by half or more), and one by 0.22 eV, or 46% (GaN's N vacancy with a charge of +3, which took another form in the wider cell). But the barrier through the defect, less the clean wall's, fell in 46 of the 47 that have one, on average by about 100% of its mean size, and in nine enough to change its sign. For three defects in PbTiO₃, at 2.25 times the area, those two changes were 27% and 87%. For six at HfO₂'s Pbca wall, at twice the area, they were 7% and 104%, and for a charged vacancy the second changed sign. At another of HfO₂'s (010) walls three bindings fell by 8 to 38%, most for a charged vacancy that had held the wall partway through a step. So barriers, and such bindings, hold only for the cell that is named. Other walls of fluorites, and the niobates, hadn't been compared so. In 16 cases VASP's bindings on the same structures differed by 4% on average. Three times as many shaken copies changed none of 15 defects in AlN, HfO₂ and PbTiO₃ by over 1 meV, but shakes can miss a lower form altogether. Only fluorites can have had such starts, and the method says if they did. ", "series": ["The 180° wall on (010), with the tetragonal pattern kept and the polar layers in register, moving so that each oxygen stays within its own tetrahedron of cations, in Hf₀.₅Zr₀.₅O₂ (ordered, in planes that alternate along c), a bulk crystal strained across its polar axis, by +1% in both directions, with c relaxed, as in a film, with a defect at (0, 0, 0) of the non-polar parent's cell, in a supercell of 216 sites, changing the defect", "The 180° wall on (010), with the tetragonal pattern kept and the polar layers in register, moving so that each oxygen stays within its own tetrahedron of cations, in Hf₀.₅Zr₀.₅O₂ (ordered, in planes that alternate along c), with La in place of Hf, with a charge of −1, at (0, 0, 0) of the non-polar parent's cell, changing the biaxial strain"], "lab_check": "No measured wall energy, barrier or binding energy was found for HfO₂ or ZrO₂, so these values are unchecked. Of the first twelve 180° walls calculated in Hf₀.₅Zr₀.₅O₂, the main method's lowest is the one that is locally Pbca, which is the one that has been imaged (PMC8814215). That is a weak test, since earlier calculations agree. A preprint's line scans find more La at two of HfO₂'s walls than in the domains (arXiv:2603.15041), and our mark, set beforehand, was that La paired with a vacancy binds by over 0.05 eV at more than half of the walls. It does so at four of the six that were calculated, one of them by only 0.07 eV, and the other two give no binding, since the vacancy hops. That too is weak, as it tests only a sign, and our rule for telling a hop was settled after those runs.", "frame": "The wall lies in the xy plane, with the domain A above it and B below, and a step moves it upwards, so that B grows. From the non-polar parent, A's cations are shifted against its anions towards +x, and B's towards −x, and at a 90° wall both towards +z as well. A row is a line of atoms along x.", "meanings": "The binding energy is how far the lowest of the wall's places lies below the defect deep in the domain that it prefers. It's about zero or negative for a defect that repels the wall. The highest climb is the largest rise from any place to a later one as the wall passes, where steps beyond those calculated are taken to have the clean barrier.", "binding_energy_eV": {"r²SCAN+rVV10": 0.165, "r²SCAN": 0.143, "PBEsol": 0.155, "LDA": 0.193, "HSE06": 0.14}, "energy_deep_in_B_less_that_deep_in_A_eV": {"r²SCAN+rVV10": 0.0, "r²SCAN": 0.0, "PBEsol": 0.001, "LDA": 0.0, "HSE06": 0.001}, "clean_wall's_barrier_eV": {"r²SCAN+rVV10": 0.187, "r²SCAN": 0.203, "PBEsol": 0.179, "LDA": 0.138, "HSE06": 0.206}, "barrier_of_the_step_through_the_defect_upwards_and_downwards_eV": {"r²SCAN+rVV10": [0.092, 0.351], "r²SCAN": [0.12, 0.292], "PBEsol": [0.077, 0.294], "LDA": [0.013, 0.354], "HSE06": [0.109, 0.245]}, "highest_climb_to_pass_the_defect_upwards_and_downwards_eV": {"r²SCAN+rVV10": [0.352, 0.43], "r²SCAN": [0.347, 0.372], "PBEsol": [0.335, 0.415], "LDA": [0.331, 0.486], "HSE06": [0.347, 0.359]}, "agreement": "The methods agree on the sign of the defect's binding energy to the wall, and span 27% of the largest value. The methods disagree on the sign of the barrier of the step through the defect, as the mean of its two directions, less the clean wall's, and span 163% of the largest value. The methods agree on the sign of the highest climb to pass the defect, in the harder direction, less the clean wall's barrier, and span 56% of the largest value.", "as_the_wall_passes": {"states": ["defect deep in A", "wall 9.0 Å below the defect", "top of band 1", "wall 3.8 Å below the defect", "top of band 2", "wall 1.3 Å above the defect", "top of band 3", "wall 6.3 Å above the defect", "defect deep in B"], "energies_eV": {"r²SCAN+rVV10": [0.0, 0.023, 0.265, 0.094, 0.186, -0.165, 0.017, -0.052, 0.0], "r²SCAN": [0.0, 0.02, 0.229, 0.028, 0.149, -0.143, 0.031, -0.043, 0.0], "PBEsol": [0.0, 0.019, 0.26, 0.061, 0.138, -0.155, 0.016, -0.053, 0.001], "LDA": [0.0, 0.022, 0.293, 0.147, 0.161, -0.193, -0.031, -0.072, 0.0], "HSE06": [0.0, 0.016, 0.219, -0.003, 0.105, -0.14, 0.031, -0.044, 0.001]}}, "in_r²SCAN+rVV10": {"clean_wall_energy_mJ_per_m2": 322, "single_domain": {"lattice_Å": {"a": 5.303, "b": 5.089, "c": 5.032}, "tensile_stress_GPa": {"a": 4.4, "b": 4.6, "c": 0.0}, "change_of_polarisation_as_the_wall_passes_by_Berry_phases_µC_per_cm2": 100.6}, "deep_in_A": {"La in place of Hf": {"distances_to_the_nearest_counter_ions_Å": [2.24, 2.32, 2.39, 2.4, 2.43, 2.44, 2.48, 3.03], "Bader_charge": 2.15}, "furthest_move_of_a_host_atom": "O, by 0.35 Å"}, "deep_in_B": {"La in place of Hf": {"distances_to_the_nearest_counter_ions_Å": [2.24, 2.32, 2.39, 2.4, 2.43, 2.44, 2.48, 3.03], "Bader_charge": 2.15}, "furthest_move_of_a_host_atom": "O, by 0.35 Å"}, "at_the_lowest_of_the_wall's_places": {"La in place of Hf": {"distances_to_the_nearest_counter_ions_Å": [2.25, 2.33, 2.37, 2.39, 2.49, 2.53, 2.54, 2.77], "Bader_charge": 2.15}, "furthest_move_of_a_host_atom": "O, by 0.39 Å"}}, "from_the_last_filled_level_to_the_first_empty_one_on_the_k-mesh_deep_in_A_deep_in_B_and_at_the_lowest_place_eV": {"about": "The charged sheet bends the bands across this cell, which can narrow these by 1 eV or more, and in a squat cell its images can widen them. So they're neither the crystal's gap nor a lone defect's level.", "r²SCAN+rVV10": [4.27, 4.27, 3.93], "HSE06": [5.33, 5.33, 4.99], "with_the_walls_and_no_defect": {"r²SCAN+rVV10": 4.42, "HSE06": 5.54}}, "structure_in_r²SCAN+rVV10": {"about": "The atoms within 3.9 Å of the defect at the lowest of the wall's places, in Å from it.", "atoms": ["La 0.000 0.000 0.000", "O -0.965 0.688 -1.910", "O -1.423 -1.240 1.369", "O 1.912 -0.938 -1.039", "O 1.256 1.265 1.599", "O 1.208 -1.683 1.375", "O -0.940 -2.079 -1.095", "O -1.415 1.481 1.498", "O 1.549 1.708 -1.528", "O -0.737 3.149 -0.919", "Zr 2.345 -0.205 2.588", "Zr 2.410 0.053 -2.676", "O -3.359 -0.819 -1.022", "Hf -0.150 2.393 -2.712", "Zr 2.470 -2.662 0.067", "Hf -0.204 -2.638 2.506", "Zr 2.470 2.694 0.076", "Zr -2.562 -2.610 0.076", "Zr -2.562 2.641 0.067", "Zr -2.696 -0.135 2.526", "Hf -0.119 2.701 2.565", "O 0.618 -0.834 3.631", "Zr -2.699 0.052 -2.709"]}, "run_times": ["r²SCAN+rVV10 relaxation of the unit cell in our DFT code, with starts or steps proposed by the learned potential PET-MAD, and its Berry phases, 2 runs (12 atoms): 55 to 118 s each on 8 vCPUs (AMD EPYC).", "r²SCAN+rVV10 relaxations and elastic bands of a clean wall in our DFT code, with starts or steps proposed by the learned potential PET-MAD and a rough term for long-range fields (108 atoms): 3,189 s on 16 vCPUs (Intel Xeon).", "r²SCAN+rVV10 single points in our DFT code, with a search for lower electronic states, 3 runs (108 to 216 atoms): 496 to 2,239 s each on 16 vCPUs (AMD EPYC, Intel Xeon).", "r²SCAN+rVV10 relaxations and elastic bands of the clean wall in the defect's cell, in our DFT code, with starts or steps proposed by the learned potential PET-MAD (216 atoms): 3,332 s on 32 vCPUs (Intel Xeon).", "r²SCAN+rVV10 relaxations of the defect with the wall at one place, in our DFT code, with starts or steps proposed by the learned potential PET-MAD, 6 runs (216 atoms): 380 to 1,719 s each on 16 vCPUs (AMD EPYC, Intel Xeon).", "r²SCAN+rVV10 relaxations in our DFT code, where the defect's forms at the wall's places differed, from each other's (216 atoms): 3,972 s on 16 vCPUs (Intel Xeon).", "a search by the learned potential PET-MAD for forms of the defect with one anion moved far, and r²SCAN+rVV10 relaxations in our DFT code of any low ones, 6 runs: 103 to 208 s each on 16 vCPUs (AMD EPYC, Intel Xeon).", "r²SCAN+rVV10 elastic bands of one step of the wall, in our DFT code, with starts or steps proposed by the learned potential PET-MAD, 3 runs (216 atoms): 2,436 to 6,529 s each on 16 vCPUs (AMD EPYC, Intel Xeon).", "r²SCAN relaxation of the unit cell in our DFT code, with starts or steps proposed by the learned potential PET-MAD, and its Berry phases, 2 runs (12 atoms): 61 to 97 s each on 8 vCPUs (AMD EPYC).", "r²SCAN single points in our DFT code, with a search for lower electronic states, 2 runs (216 atoms): 2,019 to 2,855 s each on 16 vCPUs (AMD EPYC, Intel Xeon).", "PBEsol relaxation of the unit cell in our DFT code, with starts or steps proposed by the learned potential PET-MAD, and its Berry phases, 2 runs (12 atoms): 62 to 91 s each on 8 vCPUs (AMD EPYC).", "PBEsol single points in our DFT code, with a search for lower electronic states, 2 runs (216 atoms): 517 to 1,022 s each on 16 vCPUs (Intel Xeon).", "LDA relaxation of the unit cell in our DFT code, with starts or steps proposed by the learned potential PET-MAD, and its Berry phases, 2 runs (12 atoms): 55 to 94 s each on 8 vCPUs (AMD EPYC).", "LDA single points in our DFT code, with a search for lower electronic states, 2 runs (216 atoms): 250 to 636 s each on 16 vCPUs (AMD EPYC).", "HSE06 relaxation of the unit cell in our DFT code, with starts or steps proposed by the learned potential PET-MAD, 2 runs (12 atoms): 60 to 105 s each on 8 vCPUs (AMD EPYC).", "HSE06 single points in our DFT code, with a search for lower electronic states, 2 runs (216 atoms): 3,801 to 14,837 s each on 32 vCPUs (Intel Xeon)."]}